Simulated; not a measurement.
{"formula": "CaAg6Zn6", "space_group": "Immm", "property": "optical response and colour of a metal", "method": {"name": "r²SCAN", "program": "dft", "known_error": "In our tests on 21 metals, its reflectance near 633 nm missed the measured one by 4 percentage points in the median, but by 19 to 28 in copper, TiN and AuAl₂, and in an earlier test by 38 in VN."}, "notes": ["The spectrum is that of independent particles, without local fields or spin–orbit coupling. The free electrons' damping isn't calculated, but taken as 0.1 eV. The transitions between bands are smeared by 0.1 eV, and their lifetimes, which would smooth peaks and dips, are left out.", "A reflectance is a flat surface's at normal incidence, and the colour is that of its mirror reflection in daylight. They and ε are means over polarisations. The film is free-standing and has that mean ε, and the sunlight is AM1.5G. The sphere is far smaller than the wavelength, and a value for a range is a mean over photon energy.", "r²SCAN puts the filled d bands of Ag too high, so any transitions from them begin too low, in a true metal by some tenths of an eV.", "The lowest plasmon is taken as the first energy at which ε₁ rises through zero with an ε₂ under 2, or under 5 if that zero is sharp. The strongest peak of energy loss can lie far higher. Over 8 eV ε₁ often grazes zero, so the plasmon can be many eV wide, and another zero could have counted. Its energy hasn't been tested against measurement."], "structure": {"cell": {"a": 5.136, "b": 9.133, "c": 9.258}, "sites": [["Ca", "2a", 0, 0, 0], ["Ag", "4g", 0, 0.3484, 0], ["Ag", "4h", 0, 0.3014, 0.5], ["Ag", "4i", 0, 0, 0.3482], ["Zn", "4j", 0.5, 0, 0.2292], ["Zn", "8k", 0.25, 0.25, 0.25]], "relaxed_in": "r²SCAN", "starting_structure": "a calculated one from the Open Quantum Materials Database"}, "values": {"unscreened_plasma_energy_of_free_electrons_eV": 6.01, "least_unscreened_plasma_energy_over_polarisations_eV": 5.81, "polarisation_of_plasmon_and_onset": "none, as they are those of the mean ε", "lowest_plasmon_eV": 8.02, "interband_onset_eV": null, "reflectance_percent": {"450 nm": 72, "550 nm": 78, "633 nm": 81, "650 nm": 82}, "permittivity_at_633_nm": {"ε1": -20, "ε2": 12}, "interband_ε2": {"0.5 eV": 97, "0.75 eV": 76, "1 eV": 51, "1.25 eV": 40, "1.5 eV": 27, "2 eV": 12, "3 eV": 5.4, "5 eV": 4.5}, "plasmonic_quality_−ε1/ε2_at_633_nm": 1.6, "colour_CIELAB": {"L*": 91, "a*": 0, "b*": 4, "C*": 4}, "sunlight_absorbed_by_an_opaque_piece_percent": 20, "daylight_through_a_10_nm_film_percent": 29, "width_of_hyperbolic_range_eV": 0.0, "absorption_of_a_small_sphere_in_water_um2_per_um3": {"400 to 700 nm": 17, "700 to 1350 nm": 2.2}, "mean_interband_ε2_from_800_to_2500_nm": 56}, "ground_state": {"method": "r²SCAN", "program": "dft", "energy_above_hull_meV_per_atom": 0, "magnetic_order": "none"}, "notes_on_the_results": {"notes": ["The free electrons' plasma energy is 6.01 eV (5.8 along a, 6.1 along b and 6.1 along c). With the transitions between bands, the lowest plasmon lies at 8.02 eV, where the mean ε₁ rises through zero and ε₂, with the free electrons' part, is 1.8. By axis, the lowest plasmons are: 7.87 eV along a, 7.96 eV along b and none under 8 eV along c.", "Up to 8 eV, the mean ε₂ of the transitions between bands has a local peak of 5.2 at 4.6 eV. It is already over 1 at 0.3 eV, the lowest energy that is looked at, so no onset is given. A clear window, in which it stays under 1 just above the plasmon, is looked for only where the plasmon lies under 5 eV.", "At 633 nm, depending on the polarisation, it reflects 82% along a, 84% along b and 77% along c, a contrast of 7 points.", "Between 0.5 and 5 eV, a small sphere of it in water absorbs with its most prominent peak at 4.05 eV, where its cross-section for each volume is 102 μm² per μm³ and ε is −2.7 + 3.7i for the polarisation that absorbs most. The sphere's plasmon needs ε₁ near −3.5 and a small ε₂.", "From 7.88 eV to 8 eV, the highest that is looked at, ε₁ is negative for one polarisation and positive for another. But to count as hyperbolic it has to be larger in size than ε₂ in both, and no such range is 0.05 eV wide. Within that stretch it comes nearest at 7.99 eV, where ε is 0.06 + 1.7i along a, 0.01 + 1.9i along b and −0.13 + 1.8i along c."]}, "run_times": {"this_property": ["r²SCAN single point with independent-particle optics (13 atoms, 320 k-points, 80-point k-mesh for the optics, 171 bands, k·p interpolation between the k-points): 82 s on 4 vCPUs (AMD EPYC)."]}}